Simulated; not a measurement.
{"formula": "Y4NiSe3", "space_group": "Cmmm", "property": "relaxed structure and formation energy", "method": {"name": "r²SCAN", "program": "dft", "known_error": "On compounds other than oxides and halides in our tests, it missed measured formation enthalpies by 0.06 eV per atom and volumes by 1.6% on average. Its competing phases and elements may have used any of our builds. Put on one zero, their energies agreed within 0.13 meV per atom in nine of ten, but about one magnetic run in fifty ended in another state."}, "notes": ["A learned potential took the relaxation's first steps, and DFT finished it. No distortion of lower symmetry was looked for, except any that an order of spins or orbitals brings, so the crystal may be unstable against one.", "The hull is built from a list of measured and predicted phases of these elements, in the same method. Most of those were relaxed by a learned potential and then loosely by DFT, which in a few left the potential's cell as it was.", "In our tests the cohesive energies of 22 transition metals missed by 0.4 eV per atom on average, and a compound carries its elements' errors in proportion.", "The states at the Fermi level are averaged over about 0.1 eV.", "A label such as Y1 counts that element's sites, in the structure's order.", "The formation energy is relative to hcp Y (ferromagnetic in r²SCAN, unlike the real metal; the moments lower that metal by about 40 meV per Y atom), ferromagnetic fcc Ni and trigonal Se.", "Our list of phases has no other structure of this formula, so none was compared."], "caution": "Some of these results are doubtful; see the notes after them.", "values": {"formation_energy_eV_per_atom": -1.612, "energy_above_hull_meV_per_atom": 45, "cohesive_energy_eV_per_atom": 5.2, "band_gap_eV": 0.0, "states_at_fermi_level_per_eV_per_atom": 0.5, "unenhanced_sommerfeld_coefficient_mJ_per_K2_per_mol_of_atoms": 1.18, "density_g_per_cm3": 5.68, "volume_Å3_per_atom": 23.81, "magnetic_order": "antiferromagnetic", "kind_of_order_is_decided_in_this_method": false, "net_moment_μB_per_formula_unit": 0.0, "dimensions_of_bonding": 3, "is_polar": false, "nearest_neighbours_Å": {"Y–Ni": 2.73, "Y–Se": 2.88}, "neighbours": {"Y1": "2 Ni at 2.74 Å and 4 Se (2 at 2.89 and 2 at 3.01 Å)", "Y2": "1 Ni at 2.73 Å and 5 Se (4 at 2.88 and 1 at 3.04 Å)", "Ni": "6 Y (2 at 2.73 and 4 at 2.74 Å) [octahedron]", "Se1": "6 Y (4 at 3.01 and 2 at 3.04 Å)", "Se2": "6 Y (4 at 2.88 and 2 at 2.89 Å)"}, "shortest_distances_of_other_pairs_Å": {"Y–Y": 3.79, "Ni–Ni": 3.96}, "lowest_mixture_of_other_formulas": [{"formula": "Y6NiSe5", "space_group": "C2/m", "share_of_atoms": 0.9, "formation_energy_eV_per_atom": -1.799, "structure_is_from": "Alexandria"}, {"formula": "YNi", "space_group": "Pnma", "share_of_atoms": 0.1, "formation_energy_eV_per_atom": -0.374, "structure_is_from": "the Materials Project"}], "energy_above_that_mixture_meV_per_atom": 45}, "structure": {"cell": {"a": 8.337, "b": 11.545, "c": 3.959}, "sites": [["Y", "4g", 0.2724, 0, 0], ["Y", "4j", 0, 0.2635, 0.5], ["Ni", "2c", 0.5, 0, 0.5], ["Se", "2d", 0, 0, 0.5], ["Se", "4e", 0.25, 0.25, 0]], "relaxed_in": "r²SCAN", "before_relaxation": {"source": "a calculated one from the Alexandria database", "space_group": "Cmmm", "cell": {"a": 8.318, "b": 11.588, "c": 3.976}, "sites": [["Y", "4g", 0.2725, 0, 0], ["Y", "4j", 0, 0.2586, 0.5], ["Ni", "2c", 0.5, 0, 0.5], ["Se", "2d", 0, 0, 0.5], ["Se", "4e", 0.25, 0.25, 0]]}}, "notes_on_the_results": {"notes": ["Through its 4 Se, Y1 shares edges with 5 Y, and corners with 10 Y (Y–Se–Y 82 to 180°). Through its 5 Se, Y2 shares edges with 8 Y, and corners with 9 Y (Y–Se–Y 84 to 180°). That count leaves out Ni.", "The magnetic order is undecided, since the lowest states are too close to rank with confidence. Only some starts reach its moments, and DFT often gives such a metal moments that the real one lacks, so this one's may not be real."]}, "run_times": {"relaxation_and_ground_state": ["The learned potential PET-OMat, first guess at the structure, which DFT may not use (8 atoms): 11 s on 4 vCPUs (AMD EPYC).", "r²SCAN single point, 9 runs (8 atoms): from 9 s (180 k-points, light settings) to 38 s (180 k-points, spin-polarised, light settings) on 4 vCPUs (AMD EPYC), summing to 2.9 min.", "r²SCAN single point, 4 runs (16 atoms, spin-polarised): from 16 s (108 k-points, light settings) to 26 s (216 k-points) on 16 vCPUs (AMD EPYC), summing to 89 s.", "r²SCAN relaxation, 2 runs (spin-polarised): 16 s (8 atoms, 240 k-points, 5 steps) and 36 s (16 atoms, 120 k-points, 6 steps) on 16 vCPUs (AMD EPYC).", "r²SCAN single point with band energies (16 atoms, 216 k-points, bands at 134 k-points, spin-polarised): 56 s on 16 vCPUs (AMD EPYC).", "Together these used 65 vCPU-minutes."]}}